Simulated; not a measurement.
{"formula": "ZnIn6Bi", "space_group": "C2/m", "property": "optical response and colour of a metal", "method": {"name": "r²SCAN", "program": "dft", "known_error": "In our tests on 21 metals, its reflectance near 633 nm missed the measured one by 4 percentage points in the median, but by 19 to 28 in copper, TiN and AuAl₂, and in an earlier test by 38 in VN."}, "notes": ["The spectrum is that of independent particles, without local fields or spin–orbit coupling. The free electrons' damping isn't calculated, but taken as 0.1 eV. The transitions between bands are smeared by 0.1 eV, and their lifetimes, which would smooth peaks and dips, are left out.", "A reflectance is a flat surface's at normal incidence, and the colour is that of its mirror reflection in daylight. They and ε are means over polarisations. The film is free-standing and has that mean ε, and the sunlight is AM1.5G. The sphere is far smaller than the wavelength, and a value for a range is a mean over photon energy.", "The lowest plasmon is taken as the first energy at which ε₁ rises through zero with an ε₂ under 2, or under 5 if that zero is sharp. The strongest peak of energy loss can lie far higher. Over 8 eV ε₁ often grazes zero, so the plasmon can be many eV wide, and another zero could have counted. Its energy hasn't been tested against measurement."], "values": {"unscreened_plasma_energy_of_free_electrons_eV": 7.46, "least_unscreened_plasma_energy_over_polarisations_eV": 6.99, "polarisation_of_plasmon_and_onset": "none, as they are those of the mean ε", "lowest_plasmon_eV": 11.1, "interband_onset_eV": null, "reflectance_percent": {"450 nm": 86, "550 nm": 84, "633 nm": 84, "650 nm": 84}, "permittivity_at_633_nm": {"ε1": -36, "ε2": 26}, "interband_ε2": {"0.5 eV": 159, "0.75 eV": 97, "1 eV": 69, "1.25 eV": 51, "1.5 eV": 42, "2 eV": 24, "3 eV": 6.8, "5 eV": 1.3}, "plasmonic_quality_−ε1/ε2_at_633_nm": 1.4, "colour_CIELAB": {"L*": 94, "a*": 0, "b*": -1, "C*": 1}, "sunlight_absorbed_by_an_opaque_piece_percent": 15, "daylight_through_a_10_nm_film_percent": 12, "width_of_hyperbolic_range_eV": 0.0, "absorption_of_a_small_sphere_in_water_um2_per_um3": {"400 to 700 nm": 5.1, "700 to 1350 nm": 1.5}, "mean_interband_ε2_from_800_to_2500_nm": 77}, "structure": {"cell": {"a": 7.234, "b": 10.693, "c": 6.105, "beta": 117.68}, "sites": [["Zn", "2a", 0, 0, 0], ["In", "4i", 0.4776, 0, 0.2346], ["In", "8j", 0.2218, 0.2361, 0.2398], ["Bi", "2c", 0, 0, 0.5]], "relaxed_in": "r²SCAN", "starting_structure": "a calculated one from the Alexandria database"}, "ground_state": {"method": "r²SCAN", "program": "dft", "energy_above_hull_meV_per_atom": 86, "magnetic_order": "none"}, "notes_on_the_results": {"notes": ["The free electrons' plasma energy is 7.46 eV (7.7 at 11° from c, 7.7 along b and 7.0 at 39° from a). With the transitions between bands, the lowest plasmon lies at 11.10 eV, where the mean ε₁ rises through zero and ε₂, with the free electrons' part, is 0.22.", "The mean ε₂ of the transitions between bands is already over 1 at 0.3 eV, the lowest energy that is looked at, so no onset is given. A clear window, in which it stays under 1 just above the plasmon, is looked for only where the plasmon lies under 5 eV.", "At 633 nm, depending on the polarisation, the reflectance runs from 82 to 85%, a contrast of 3 points.", "The absorption of a small sphere of it in water has no strong, clear peak between 0.5 and 5 eV, but rises to 94 μm² per μm³ by 5 eV. The sphere's plasmon needs ε₁ near −3.5 and a small ε₂."]}, "run_times": {"this_property": ["r²SCAN single point with independent-particle optics (8 atoms, 288 k-points, 72-point k-mesh for the optics, 113 bands, k·p interpolation between the k-points): 2.2 min on 4 vCPUs (AMD EPYC)."]}}